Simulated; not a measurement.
{"formula": "MoSi2", "space_group": "Pnma", "property": "Bader charges", "method": {"name": "r²SCAN, with Bader's analysis of the density", "program": "our DFT code", "known_error": "In our tests on over 100 crystals, our DFT code's and VASP's mean charges of an element differed by 0.01 e in the median, and by about 0.3 e at most, in perchlorates, where our DFT code's match a calculation with all the electrons."}, "notes": ["A Bader charge is not an oxidation state: in a salt it's usually smaller, and in an alloy it also counts how the atoms share the space.", "Our own script averages the atoms' charges, and gives any maximum of the density on a bond between two like atoms of a non-metal or metalloid to those atoms.", "Electrons between the atoms, as in an electride, count as an atom's unless the density has a maximum there."], "values": {"mean_charges_e": {"Mo": 0.25, "Si": -0.13}, "mean_basin_volumes_Å3": {"Mo": 14.8, "Si": 13.7}}, "structure": {"cell": {"a": 6.05, "b": 3.333, "c": 8.376}, "sites": [["Mo", "4c", 0.2487, 0.25, 0.1739], ["Si", "4c", 0.3649, 0.25, 0.4627], ["Si", "4c", 0.4331, 0.25, 0.8789]], "relaxed_in": "r²SCAN", "starting_structure": "a calculated one from the Alexandria database"}, "ground_state": {"method": "r²SCAN", "program": "our DFT code", "energy_above_hull_meV_per_atom": 8, "magnetic_order": "none"}, "notes_on_the_results": {"notes": ["The remaining notes are on the crystal's structure and ground state.", "The crystal lies 8 meV per atom above another structure of this formula, a measured one (COD 1010282) in space group I4/mmm."]}, "run_times": {"this_property": ["Our DFT code, r²SCAN single point with Bader charges (12 atoms, 520 k-points): 37 s on 4 vCPUs (AMD EPYC)."]}}